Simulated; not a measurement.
{"formula": "Y2Au4ZnAl3", "space_group": "P-4m2", "property": "Bader charges", "method": {"name": "r²SCAN, with Bader's analysis of the density", "program": "our DFT code", "known_error": "In our tests on over 100 crystals, our DFT code's and VASP's mean charges of an element differed by 0.01 e in the median, and by about 0.3 e at most, in perchlorates, where our DFT code's match a calculation with all the electrons."}, "notes": ["Sites are numbered by element in the order of the structure's list, and are given only where an element's atoms differ by 0.05 e or more.", "A Bader charge is not an oxidation state: in a salt it's usually smaller, and in an alloy it also counts how the atoms share the space.", "Our own script averages the atoms' charges, and gives any maximum of the density on a bond between two like atoms of a non-metal or metalloid to those atoms.", "Electrons between the atoms, as in an electride, count as an atom's unless the density has a maximum there.", "The values leave out spin–orbit coupling."], "structure": {"cell": {"a": 4.313, "c": 10.455}, "sites": [["Y", "2g", 0, 0.5, 0.2532], ["Au", "1a", 0, 0, 0], ["Au", "1b", 0.5, 0.5, 0], ["Au", "2g", 0, 0.5, 0.6352], ["Zn", "1c", 0.5, 0.5, 0.5], ["Al", "1d", 0, 0, 0.5], ["Al", "2g", 0, 0.5, 0.8685]], "relaxed_in": "r²SCAN", "starting_structure": "a calculated one from the Alexandria database"}, "values": {"mean_charges_e": {"Y": 1.79, "Au": -2.21, "Zn": 0.21, "Al": 1.68}, "charges_of_unlike_sites_e": {"Au1": -1.9, "Au2": -1.9, "Au3": -2.52, "Al1": 1.59, "Al2": 1.73}, "mean_basin_volumes_Å3": {"Y": 16.6, "Au": 30.4, "Zn": 14.6, "Al": 8.4}}, "ground_state": {"method": "r²SCAN", "program": "our DFT code", "energy_above_hull_meV_per_atom": 19, "magnetic_order": "none"}, "run_times": {"this_property": ["Our DFT code, r²SCAN single point with Bader charges (10 atoms, 432 k-points): 35 s on 4 vCPUs (AMD EPYC)."]}}